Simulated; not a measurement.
{"formula": "ErPdGa", "space_group": "Pnma", "property": "optical response and colour of a metal", "method": {"name": "r²SCAN", "program": "our DFT code", "known_error": "In our tests on 21 metals, its reflectance near 633 nm missed the measured one by 4 percentage points in the median, but by 19 to 28 in copper, TiN and AuAl₂, and in an earlier test by 38 in VN."}, "notes": ["The spectrum is that of independent particles, without local fields or spin–orbit coupling. The free electrons' damping isn't calculated, but taken as 0.1 eV. The transitions between bands are smeared by 0.1 eV, and their lifetimes, which would smooth peaks and dips, are left out.", "A reflectance is a flat surface's at normal incidence, and the colour is that of its mirror reflection in daylight. They and ε are means over polarisations. The film is free-standing and has that mean ε, and the sunlight is AM1.5G. The sphere is far smaller than the wavelength, and a value for a range is a mean over photon energy.", "The 4f electrons of Er are held in the core, so every transition from or to them is missing.", "The lowest plasmon is taken as the first energy at which ε₁ rises through zero with an ε₂ under 2, or under 5 if that zero is sharp. The strongest peak of energy loss can lie far higher. Over 8 eV ε₁ often grazes zero, so the plasmon can be many eV wide, and another zero could have counted. Its energy hasn't been tested against measurement.", "The remaining notes are on the crystal's structure and ground state.", "Er is calculated as trivalent, with its 4f electrons held in the core, so their moment and levels are left out. Its PAW file is pslibrary's, regenerated with an added f projector that was set by agreement with VASP."], "caution": "The crystal's structure or ground state is in some doubt; see the notes after the results.", "values": {"unscreened_plasma_energy_of_free_electrons_eV": 4.11, "least_unscreened_plasma_energy_over_polarisations_eV": 3.26, "polarisation_of_plasmon_and_onset": "along a", "lowest_plasmon_eV": 13.87, "interband_onset_eV": null, "reflectance_percent": {"450 nm": 42, "550 nm": 54, "633 nm": 62, "650 nm": 62}, "permittivity_at_633_nm": {"ε1": -6.8, "ε2": 15}, "interband_ε2": {"0.5 eV": 75, "0.75 eV": 61, "1 eV": 36, "1.25 eV": 26, "1.5 eV": 20, "2 eV": 14, "3 eV": 9.0, "5 eV": 7.5}, "plasmonic_quality_−ε1/ε2_at_633_nm": 0.46, "colour_CIELAB": {"L*": 79, "a*": 3, "b*": 12, "C*": 13}, "sunlight_absorbed_by_an_opaque_piece_percent": 38, "daylight_through_a_10_nm_film_percent": 36, "width_of_hyperbolic_range_eV": 0.0, "absorption_of_a_small_sphere_in_water_um2_per_um3": {"400 to 700 nm": 24, "700 to 1350 nm": 5.4}, "mean_interband_ε2_from_800_to_2500_nm": 41}, "structure": {"cell": {"a": 6.841, "b": 4.418, "c": 7.55}, "sites": [["Er", "4c", 0.0155, 0.25, 0.2007], ["Pd", "4c", 0.2816, 0.25, 0.9054], ["Ga", "4c", 0.1795, 0.25, 0.577]], "relaxed_in": "r²SCAN", "starting_structure": "a calculated one from the Materials Project"}, "ground_state": {"method": "r²SCAN", "program": "our DFT code", "energy_above_hull_meV_per_atom": 0, "magnetic_order_without_4f_moments": "none"}, "notes_on_the_results": {"notes": ["The free electrons' plasma energy is 4.11 eV (4.6 along a, 4.4 along b and 3.3 along c). The plasmon is given for light polarised along a, where the crystal conducts best. That polarisation's ε₁ first rises through zero at 3.21 eV, but with an ε₂ of 8.2 that is too damped to count as a plasmon. The lowest zero that is sharp, or has little loss, is the plasmon at 13.87 eV.", "For light polarised along a, the ε₂ of the transitions between bands is already over 1 at 0.3 eV, the lowest energy that is looked at, so no onset is given. A clear window, in which it stays under 1 just above the plasmon, is looked for only where the plasmon lies under 5 eV.", "At 633 nm, depending on the polarisation, it reflects 65% along a, 66% along b and 56% along c, a contrast of 9 points by the unrounded values.", "The absorption of a small sphere of it in water has no strong, clear peak between 0.5 and 5 eV, but rises to 62 μm² per μm³ by 5 eV. The sphere's plasmon needs ε₁ near −3.5 and a small ε₂.", "From 2.57 eV to 4.80 eV, ε₁ is negative for one polarisation and positive for another, and that is the widest of several such stretches. But to count as hyperbolic it has to be larger in size than ε₂ in both, and no such range is 0.05 eV wide. Within that stretch it comes nearest at 2.80 eV, where ε is −1.2 + 8.7i along a, 2.3 + 7.0i along b and −3.9 + 12i along c.", "The remaining notes are on the crystal's structure and ground state.", "Learned potentials relaxed some other structures of this formula and put them higher, and DFT didn't calculate them, so one may still be lower."]}, "run_times": {"this_property": ["Our DFT code, r²SCAN single point with independent-particle optics (12 atoms, 280 k-points, 107 empty bands): 55 min on 4 vCPUs (AMD EPYC)."]}}